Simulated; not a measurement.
{"formula": "Al10Ge2O19", "space_group": "Cmc2_1", "property": "surface energy and band edges", "of": {"face": "(0 1 0)", "terminations": ["2 O (out of 3 O), with Al at 0.25 Å beneath it as cut", "O (out of 3 O), with O at 0.11 Å, 2 Al at 0.97 Å, O at 1.32 Å, O at 1.97 Å, AlO3 at 2.15 Å, Ge at 2.79 Å, Ge at 3.10 Å, AlO3 at 3.74 Å, O at 3.92 Å, O at 4.57 Å, 2 Al at 4.92 Å, O at 5.77 Å, 3 O at 5.91 Å and Al at 6.17 Å beneath it as cut"]}, "method": {"name": "r²SCAN on a slab", "program": "dft"}, "notes": ["The cut shares one plane's atoms unevenly between the two sides, and a face that ends in a whole plane can have very different values.", "The cut breaks 11.0 Al–O (1.77 to 1.92 Å) bonds per nm², for the two new faces together.", "The slab's two sides differ, so its energy and stress are their means, and any pair of numbers is in the order of the terminations.", "The slab is bare and stoichiometric. A learned potential (PET-OMat) chose its cut.", "The remaining notes are on the crystal's structure and ground state.", "The gap in r²SCAN is typically 20 to 30% too narrow, by our tests."], "caution": "Some of these results are doubtful; see the notes after them.", "values": {"mean_surface_energy_J_per_m2": null, "ionisation_energy_eV": null, "electron_affinity_eV": null}, "structure": {"cell": {"a": 5.866, "b": 30.504, "c": 7.754}, "sites": [["Al", "4a", 0, 0.0236, 0], ["Al", "4a", 0, 0.0986, 0.3449], ["Al", "4a", 0, 0.2767, 0.0299], ["Al", "4a", 0, 0.3557, 0.3635], ["Al", "4a", 0, 0.4016, 0.8438], ["Al", "4a", 0, 0.4716, 0.5138], ["Al", "8b", 0.2431, 0.4411, 0.1712], ["Al", "8b", 0.2472, 0.3147, 0.6992], ["Ge", "4a", 0, 0.118, 0.9658], ["Ge", "4a", 0, 0.2552, 0.3871], ["O", "4a", 0, 0.0257, 0.6053], ["O", "4a", 0, 0.0758, 0.1267], ["O", "4a", 0, 0.0982, 0.7579], ["O", "4a", 0, 0.1535, 0.2719], ["O", "4a", 0, 0.2254, 0.139], ["O", "4a", 0, 0.282, 0.5899], ["O", "4a", 0, 0.3033, 0.2409], ["O", "4a", 0, 0.3428, 0.8011], ["O", "4a", 0, 0.4022, 0.2446], ["O", "4a", 0, 0.4275, 0.6506], ["O", "4a", 0, 0.4753, 0.0988], ["O", "8b", 0.2447, 0.1524, 0.9885], ["O", "8b", 0.2468, 0.0893, 0.4586], ["O", "8b", 0.2463, 0.2764, 0.8996], ["O", "8b", 0.249, 0.468, 0.3876]], "relaxed_in": "r²SCAN", "starting_structure": "a calculated one from the Materials Project", "slab": {"atoms": 124, "thickness_A": 30.5, "surface_cell": {"a": 5.87, "b": 7.75, "gamma": 90.0}}}, "ground_state": {"method": "r²SCAN", "program": "dft", "energy_above_hull_meV_per_atom": 67, "magnetic_order": "none"}, "notes_on_the_results": {"notes": ["As cut, the slab has an electric field inside, from a polar cut or from charge that passes between its sides, and it wasn't relaxed. Another termination of this face needn't have one. Such a field tilts a slab's levels, and makes its energy depend on its thickness. So its figures are unreliable, and none is given as a value."], "on_the_method": {"known_error": "None applies, since it gives no value."}}, "run_times": {"this_property": ["The learned potential PET-OMat, first guess at the structure, which DFT may not use (62 atoms): 29 s on 4 vCPUs (AMD EPYC).", "The learned potential PET-OMat, screening and relaxations of candidate slabs, 6 runs: from 4.2 min (at most 128 atoms, 1 face) to 12 min (at most 200 atoms, 7 faces) on 16 vCPUs, summing to 45 min.", "r²SCAN single point, 20 runs: from 14 s (62 atoms, 24 k-points) to 12 min (186 atoms, 40 k-points, cell with vacuum) on 16 vCPUs (AMD EPYC), summing to 74 min.", "r²SCAN single point (62 atoms, 6 k-points, cell with vacuum): 39 s on 4 vCPUs (AMD EPYC).", "r²SCAN single point, 2 runs (62 atoms): 29 s (32 k-points) and 5.2 min (400 k-points) on 16 vCPUs.", "r²SCAN single point, 2 runs (62 atoms): 7 s (350 k-points) and 7 s (360 k-points) on one H100 GPU.", "r²SCAN single point, 2 runs: 71 s (62 atoms, 30 k-points) and 3.0 min (124 atoms, 6 k-points, cell with vacuum) on 4 vCPUs (Intel Xeon 6975P-C).", "r²SCAN relaxation in a fixed cell (124 atoms, 6 k-points, cell with vacuum, 7 steps): 6 s on one H100 GPU.", "r²SCAN relaxation in a fixed cell, 3 runs (cell with vacuum): from 24 s (62 atoms, 9 k-points, 7 steps) to 2.7 min (186 atoms, 6 k-points, 7 steps) on 16 vCPUs (AMD EPYC), summing to 4.3 min.", "r²SCAN single point with band energies, 3 runs: from 13 s (62 atoms, 15 k-points, bands at 1 k-point) to 4.4 min (186 atoms, 6 k-points, bands at 14 k-points, cell with vacuum) on 16 vCPUs (AMD EPYC), summing to 6.6 min.", "HSE06 single point (62 atoms, 15 k-points): 34 s on 32 vCPUs (AMD EPYC).", "HSE06 single point, 2 runs (cell with vacuum): 64 s (62 atoms, 6 k-points) and 95 s (124 atoms, 2 k-points) on 16 vCPUs (AMD EPYC).", "Together these used 38 vCPU-hours and 20 s of an H100.", "These runs were for 8 cuts of its faces together."]}}